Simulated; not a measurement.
{"formula": "PtSnSe", "space_group": "Pca2_1", "property": "point defect", "of": {"defect": "O on Se's site"}, "method": {"name": "r²SCAN supercell at one k-point, searched from several starting structures in PBEsol, corrected for its size, and set against HSE06's band edges", "program": "VASP 6.6.1, with our DFT code for the band edges and the permittivity, and pydefect 0.10.1 for the correction", "known_error": "This sort of defect wasn't checked systematically, but donors' levels deeper than 0.1 eV were 0.4 eV from measured ones on average, and anion vacancies' 0.6 eV; formation energies were 0.5 eV off for Schottky and Frenkel pairs, nearly all in halides, and a like calculation of neutral oxygen vacancies was 0.8 eV off."}, "notes": ["Charges from +2 to −2 were calculated, in a supercell of 48 atoms whose images lie 10.9 Å apart. There, at one mean-value k-point, away from Γ, VASP relaxed 17 defect structures with PBEsol, and then, with r²SCAN, the best at each charge that the defect held. A relaxation stops, often at its first step in the second functional, once it is predicted to gain under 4 meV more in the first or 8 meV in the second, and that gain is counted. One that runs out of steps may have up to 50 meV left. The size correction (after Kumagai and Oba) uses a static permittivity of 25 to 29 by axis.", "O₂ is taken as no richer than at 1000 K and 1 bar, and all else is at 0 K.", "An electron that might trap itself beside it wasn't sought. Only the nearest neighbours are listed, so longer bonds may be left out."], "caution": "Some of these results are doubtful; see the notes after them.", "values": {"host_band_gap_eV": 0.64, "stable_charges": [0], "transition_levels": [], "formation_energy_with_fermi_level_at_valence_band_top_eV": {"0": 2.03}, "formation_energy_with_fermi_level_in_mid_gap_eV": 2.03, "growth_for_these_energies": {"favours_the_defect": "most", "chemical_potentials_from_elements_at_0_K_eV": {"O": -2.29, "Se": -0.7}, "in_equilibrium_with": ["solid PtSn from the Materials Project", "solid SnO₂ from the Materials Project", "solid Pt₃Sn from the Materials Project"]}}, "structure": {"cell": {"a": 6.319, "b": 6.335, "c": 6.297}, "sites": [["Pt", "4a", 0.0009, 0.2457, 0], ["Sn", "4a", 0.1207, 0.6276, 0.1201], ["Se", "4a", 0.1223, 0.1286, 0.3783]], "relaxed_in": "r²SCAN", "starting_structure": "a calculated one from the Materials Cloud three-dimensional crystals database, as copied in the data set Massive Atomic Diversity"}, "ground_state": {"method": "r²SCAN", "program": "our DFT code", "energy_above_hull_meV_per_atom": 0, "magnetic_order": "none"}, "notes_on_the_results": {"notes": ["Aligned by the mean electrostatic potential, HSE06's valence-band top lies 0.18 eV below r²SCAN's, and its conduction-band bottom 0.03 eV above r²SCAN's, whose gap is 0.43 eV with the supercell's settings. These values leave out spin–orbit coupling, which hardly changes the ground state's gap. Unless it is said below, a deep level stays put while those edges move, so its depth changes by that edge's shift.", "The defect is neutral at every Fermi level, with no level in the gap.", "At a charge of 0, it has 1 Sn at 2.07 Å and 2 Pt at 2.41 to 2.57 Å, where Se had 3 Pt at 2.61 Å and 1 Sn at 2.66 Å (of which 1 Pt is now 2.94 Å away), and lies 0.3 Å off the site.", "With the Fermi level at the valence-band top, the formation energy is 3.38 eV at a charge of +2. By these runs that charge is never stable, and in a larger cell the defect may not keep it.", "The remaining notes are on the crystal's structure and ground state.", "In r²SCAN, a gap as narrow as this crystal's is often half the real one, or less."]}, "run_times": {"this_property": ["Our DFT code, r²SCAN single point (12 atoms, 36 k-points): 12 s on 4 vCPUs (AMD EPYC).", "Our DFT code, HSE06 single point with band energies, 2 runs (12 atoms, 54 k-points): 1.8 min (bands at 1 k-point) and 2.9 min (bands at 6 k-points) on 16 vCPUs (AMD EPYC).", "Our DFT code, HSE06 single point (12 atoms, 54 k-points): 75 s on 16 vCPUs (AMD EPYC).", "Our DFT code, r²SCAN single point with band energies (12 atoms, 5×5×5 k-mesh, bands at 4 k-points): 19 s on 4 vCPUs (AMD EPYC).", "Our DFT code, r²SCAN DFPT Γ-point phonons, permittivity and Born charges with their ground state (12 atoms, 150 k-points, 576-point k-mesh for the density and further k-points of its own for the field's response): 5.6 min on 16 vCPUs (AMD EPYC).", "pydefect, finite-size charge corrections, 14 runs: 2 s each on 4 vCPUs (Intel Xeon), summing to 28 s.", "Its runs, timed or not, include those on the perfect crystal, and any on an element, but not those behind its hull of competing phases."]}}